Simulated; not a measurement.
{"formula": "Cs2NaMoCl6", "space_group": "Fm-3m", "property": "refractive index and optical absorption", "method": {"name": "r²SCAN+U+rVV10 by independent particles, moved to HSE06's gap, without excitons, local fields, phonons or spin–orbit coupling", "program": "dft", "known_error": "We have no test on magnets, and in our tests on 54 other crystals with direct gaps over 1.2 eV, it missed the refractive index measured below the gap by 3% on average."}, "notes": ["In a magnet one shift for all transitions is crude, and those within an ion's own shell, which colour many such crystals, are missing. Its magnetic order, with its orbitals, has less symmetry than the given structure, and so adds to any difference between polarisations. Domains, or warmth, would average that part out.", "The onsets share the error of HSE06's gap. In our one test on a magnet of a 4d or 5d metal HSE06's gap was about 2 eV wider than the measured one, and in 44 magnetic insulators of 3d metals it missed by 0.7 eV on average.", "The remaining notes are on the crystal's structure and ground state.", "r²SCAN+U+rVV10 can choose the wrong magnetic order, or give one to a crystal that really has none."], "caution": "Some of these results are doubtful; see the notes after them.", "values": {"refractive_index_at_long_wavelengths": 1.8, "electronic_permittivity": 3.23, "refractive_index_at_589_nm": 1.83, "abbe_number": 31, "onset_of_direct_absorption_at_1_per_μm_eV": 4.54, "onset_above_band_gap_eV": 0.94, "onset_of_direct_absorption_at_10_per_μm_eV": 5.15, "direct_absorption_at_589_nm_per_μm": 0, "efficiency_of_an_ideal_solar_cell_0.5_μm_thick_by_direct_absorption_percent": 0.0}, "structure": {"cell": {"a": 10.371}, "sites": [["Cs", "8c", 0.25, 0.25, 0.25], ["Na", "4a", 0, 0, 0], ["Mo", "4b", 0.5, 0.5, 0.5], ["Cl", "24e", 0.2618, 0, 0]], "relaxed_in": "r²SCAN+U+rVV10 (U = 2.7 eV on Mo)", "starting_structure": "a calculated one from the Materials Project"}, "ground_state": {"method": "r²SCAN+U+rVV10", "program": "dft", "energy_above_hull_meV_per_atom": 0, "magnetic_order": "antiferromagnetic"}, "notes_on_the_results": {"notes": ["Every transition is moved up by 0.11 eV, which makes the least direct gap 3.61 eV, as in HSE06. That is also its band gap.", "The transition across r²SCAN+U+rVV10's least direct gap is forbidden or nearly so: its Kane energy 2|p|²/m is under 0.01 eV. The first transition at that point whose mean Kane energy is 1 eV or more lies 1.39 eV higher.", "Direct absorption that is under 1 per μm, but can still matter in a thick piece, begins at the least direct gap of 3.61 eV.", "The polarisations' onsets lie close together: their spread, from where one reaches 1 per μm to where all do, is 0.01 eV.", "Up to 11 eV, the mean ε₂, smoothed by 0.1 eV, has 6 peaks, of which the lowest in energy and the most prominent are 0.25 at 4.6 eV, 3.5 at 6.6 eV, 3.9 at 8.8 eV and 3.0 at 9.6 eV.", "The order of its spins splits polarisations that the given structure makes alike, so the spread of the onsets is unsure, and the birefringence may owe something to that order.", "The remaining notes are on the crystal's structure and ground state.", "The gap in r²SCAN+U+rVV10 may be too narrow, but a U on Mo or W can also open a gap in a crystal that is really a metal."]}, "run_times": {"this_property": ["HSE06 single point with band energies (20 atoms, 18 k-points, bands at 4 k-points, spin-polarised): 59 s on 16 vCPUs (Intel Xeon).", "PBEsol+U single point (20 atoms, 4 k-points, spin-polarised): 6 s on 4 vCPUs (AMD EPYC 9R45).", "HSE06 single point (20 atoms, 18 k-points, spin-polarised): 4.2 min on 16 vCPUs (AMD EPYC).", "r²SCAN+U+rVV10 single point with independent-particle optics (20 atoms, 108 k-points, 192 bands, k·p interpolation between the k-points, spin-polarised): 2.5 min on 16 vCPUs (Intel Xeon).", "r²SCAN+U+rVV10 single point with independent-particle optics (20 atoms, 108 k-points, 1 k-point for the optics, 59 empty bands, spin-polarised): 23 s on 16 vCPUs (AMD EPYC).", "Together these used 2.1 vCPU-hours."]}}